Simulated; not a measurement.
{"formula": "Ga2Te3", "space_group": "Cc", "property": "phonon spectrum", "method": {"name": "harmonic phonons by finite displacements in r²SCAN+rVV10", "program": "The DFT code for the forces and phonopy 4.13 for the dynamical matrices, with our own scripts for the force constants, their interpolation and the sums", "known_error": "In our tests of r²SCAN on insulators without moments, the highest optical frequency at Γ, without any longitudinal shift, was typically 1.3% from the measured one (91 crystals) and the entropy at 298 K 1.2% (62), with nine in ten within about 6 and 4%, but one soft polar mode was 30% too low. Those tests had phonopy's usual interpolation, and not this one, which hasn't been tested against measurement. It's least sure for the softest sound waves, which it can make too stiff or too soft, and so for the displacements, above all in layers, chains or molecules."}, "notes": ["The force constants are from frozen waves at 6 distinct wavevectors, on a superlattice that is at least 14 Å across.", "The LO–TO splitting is from Born charges and ε∞ found by perturbation theory with r²SCAN.", "The optical frequencies at Γ are without the shift of the longitudinal modes.", "The sums over the modes are given whether or not the crystal survives to each temperature, and leave out anharmonicity and thermal expansion.", "An instability between the calculated wavevectors could be missed, as could a weak one to a uniform strain.", "The Debye temperature is that of a Debye spectrum with the same mean frequency, and can lie far from the usual one, which rests on the sound waves.", "Wavevectors q are in the reciprocal axes of the conventional cell. After ≡ comes the shortest equivalent one.", "The values leave out spin–orbit coupling.", "The remaining notes are on the crystal's structure and ground state.", "Without spin–orbit coupling, a narrow gap in r²SCAN+rVV10 of a compound of Sb, Te, Hg or Tl can be too wide as well as too narrow.", "With spin–orbit coupling a gap in r²SCAN+rVV10 is usually too narrow, so it needn't be nearer the real one than the gap without."], "values": {"has_imaginary_modes": false, "highest_frequency_cm-1": 242, "optical_frequencies_at_gamma_cm-1": [40, 41, 48, 61, 64, 68, 78, 79, 87, 89, 95, 113, 134, 136, 138, 176, 178, 180, 186, 186, 191, 197, 202, 217, 220, 231, 235], "highest_longitudinal_frequency_at_gamma_cm-1": 242, "frequencies_at_zone_boundary_cm-1": {"q = (0, 0, 1/2)": [32, 32, 36, 36, 52, 52, 66, 66, 75, 75, 82, 82, 92, 92, 114, 114, 138, 138, 177, 177, 185, 185, 192, 192, 202, 202, 219, 219, 235, 235], "q = (1, 0, 0) ≡ (0, 1, 0)": [32, 36, 40, 46, 48, 54, 56, 62, 69, 69, 72, 75, 84, 90, 116, 130, 138, 142, 178, 178, 180, 183, 190, 194, 197, 208, 221, 225, 235, 241], "q = (1/2, 1/2, 0)": [34, 40, 45, 49, 55, 58, 60, 63, 68, 74, 77, 82, 84, 86, 115, 124, 132, 134, 176, 178, 182, 187, 189, 196, 199, 200, 217, 223, 235, 242], "q = (1/2, 1/2, 1/2)": [39, 40, 46, 48, 50, 51, 56, 61, 66, 68, 70, 77, 83, 92, 118, 125, 138, 140, 177, 178, 180, 181, 189, 198, 201, 208, 222, 227, 235, 241], "q = (1, 0, 1/2) ≡ (0, 1, 1/2)": [46, 46, 51, 51, 57, 57, 59, 59, 71, 71, 75, 75, 84, 84, 123, 123, 130, 130, 176, 176, 182, 182, 197, 197, 202, 202, 220, 220, 238, 238]}, "dispersion_cm-1": {"(ζ, 0, 0)": {"ζ = 0": [0, 0, 0, 40, 41, 48, 61, 64, 68, 78, 79, 87, 89, 95, 113, 134, 136, 138, 177, 178, 184, 186, 188, 191, 197, 202, 217, 227, 231, 242], "ζ = 1/2*": [33, 34, 48, 49, 53, 56, 61, 63, 71, 71, 77, 80, 86, 89, 117, 123, 132, 134, 176, 177, 184, 185, 189, 197, 199, 200, 219, 222, 235, 242], "ζ = 1": [32, 36, 40, 46, 48, 54, 56, 62, 69, 69, 72, 75, 84, 90, 116, 130, 138, 142, 178, 178, 180, 183, 190, 194, 197, 208, 221, 225, 235, 241]}, "(0, ζ, 0)": {"ζ = 0": [0, 0, 0, 40, 41, 48, 61, 64, 68, 78, 79, 87, 89, 96, 113, 135, 136, 138, 176, 179, 180, 186, 187, 194, 202, 203, 220, 227, 232, 235], "ζ = 1/2*": [19, 29, 36, 43, 47, 50, 57, 60, 68, 70, 76, 81, 89, 91, 116, 133, 136, 140, 177, 179, 180, 185, 188, 195, 199, 205, 220, 226, 233, 238], "ζ = 1": [32, 36, 40, 46, 48, 54, 56, 62, 69, 69, 72, 75, 84, 90, 116, 130, 138, 142, 178, 178, 180, 183, 190, 194, 197, 208, 221, 225, 235, 241]}, "(0, 0, ζ)": {"ζ = 0": [0, 0, 0, 40, 42, 48, 63, 65, 68, 78, 79, 87, 89, 95, 113, 134, 136, 138, 177, 178, 185, 186, 191, 193, 197, 205, 217, 220, 231, 238], "ζ = 1/4*": [19, 20, 39, 41, 44, 50, 59, 67, 67, 79, 80, 84, 88, 96, 112, 128, 137, 137, 177, 178, 185, 186, 192, 192, 199, 204, 218, 220, 232, 237], "ζ = 1/2": [32, 32, 36, 36, 52, 52, 66, 66, 75, 75, 82, 82, 92, 92, 114, 114, 138, 138, 177, 177, 185, 185, 192, 192, 202, 202, 219, 219, 235, 235]}}, "density_of_states": {"bin_width_cm-1": 20, "percent_of_modes": [0, 5, 18, 16, 8, 3, 10, 0, 7, 15, 7, 10, 1]}, "mean_frequency_cm-1": 127, "mean_frequency_by_element_cm-1": {"Ga": 160, "Te": 104}, "debye_temperature_of_the_mean_frequency_K": 243, "widest_gap_cm-1": 34, "branch_groups": [{"branches": 14, "range_cm-1": [0, 97], "kinetic_energy_percent": {"Te": 74, "Ga": 26}}, {"branches": 4, "range_cm-1": [110, 142], "kinetic_energy_percent": {"Te": 95}}, {"branches": 8, "range_cm-1": [176, 208], "kinetic_energy_percent": {"Ga": 66, "Te": 34}}, {"branches": 4, "range_cm-1": [217, 242], "kinetic_energy_percent": {"Ga": 73, "Te": 27}}], "zero_point_energy_meV_per_atom": 23.5, "vibrational_free_energy_meV_per_atom": {"50 K": 22, "100 K": 15, "200 K": -12, "298 K": -50, "600 K": -211, "1000 K": -485}, "vibrational_entropy_J_per_K_mol_atoms": {"50 K": 7.7, "100 K": 18.1, "200 K": 32.7, "298 K": 42.1, "600 K": 59.2, "1000 K": 71.8}, "isochoric_heat_capacity_J_per_K_mol_atoms": {"50 K": 11.2, "100 K": 18.6, "200 K": 22.9, "298 K": 24.0, "600 K": 24.7, "1000 K": 24.9}, "isochoric_specific_heat_at_298_K_J_per_g_K": 0.23, "mean_on_site_force_constant_N_per_m": {"Ga": 124, "Te": 107}, "rms_displacement_along_one_axis_at_298_K_Å": {"Ga": 0.117, "Te": 0.117}, "rms_displacement_along_one_axis_at_0_K_Å": {"Ga": 0.046, "Te": 0.042}, "rms_displacement_by_axis_at_298_K_Å": {"Ga": {"a": 0.117, "b": 0.119, "c": 0.115}, "Te": {"a": 0.114, "b": 0.116, "c": 0.121}}}, "measured": ["Measured on Ga2Te3 (zinc-blende, F-43m): Debye temperature 245 K (polycrystal, from elastic constants, sound velocities).", "Measured on Ga2Te3 (F-43m): heat capacity 129.58 J/(mol K) (298 K).", "Measured on Ga2Te3 (cubic zinc blende with disordered cation vacancies, F-43m): heat capacity 125.1 J/(mol K) (powder, 298 K, Tian-Calvet and relaxation calorimetry).", "Measured on Ga2Te3 (F-43m): standard entropy 222.59 J/(mol K) (298 K).", "Measured on Ga2Te3 (F-43m): standard entropy 53.2 cal/(mol K) (298 K)."], "structure": {"cell": {"a": 7.231, "b": 12.634, "c": 7.21, "beta": 108.83}, "sites": [["Ga", "4a", 0, 0.0866, 0], ["Ga", "4a", 0.0283, 0.2497, 0.5032], ["Te", "4a", 0.1275, 0.4176, 0.3581], ["Te", "4a", 0.1384, 0.2637, 0.8915], ["Te", "4a", 0.1697, 0.0772, 0.3873]], "relaxed_in": "r²SCAN+rVV10", "starting_structure": "a calculated one from the Materials Project"}, "ground_state": {"method": "r²SCAN+rVV10", "program": "dft", "energy_above_hull_meV_per_atom": 0, "magnetic_order": "none"}, "notes_on_the_results": {"notes": ["For the interpolation, each force constant, apart from the dipoles' part, which is summed by Ewald's method, is shared among its pair's periodic images, with weights that fall as the seventh power of their distance, and the shares are then adjusted to meet Born and Huang's conditions of rotational invariance and zero stress. That leaves the modes at the superlattice's own wavevectors as they were calculated.", "The zone's boundary is listed only where a wave doubles the cell. The softest mode there has 73% of its kinetic energy on Te and 27% on Ga, and moves the atoms mostly along a.", "The dispersion's lines are in the reciprocal axes of the conventional cell, and run from Γ up to the wave that doubles the primitive cell. A point with * is interpolated, which is least sure for the lowest branches, and can make a real mode imaginary, or an imaginary one real. At ζ = 0 the longitudinal modes have their shift for that direction."]}, "run_times": {"this_property": ["r²SCAN+rVV10 single point (10 atoms, 96 k-points): 45 s on 4 vCPUs (AMD EPYC).", "r²SCAN+rVV10 single point, 137 runs: from 10 s (10 atoms, 96 k-points) to 46 s (20 atoms, 48 k-points) on 16 vCPUs (AMD EPYC), summing to 63 min.", "r²SCAN DFPT permittivity and Born charges with their ground state (10 atoms, 80 k-points, 6×6×6 k-mesh for the density and further k-points of its own for the field's response): 3.3 min on 16 vCPUs (AMD EPYC).", "phonopy, phonon spectrum and thermal properties from given force constants (10 atoms): 3 s on 4 vCPUs (Intel Xeon).", "phonopy, phonon spectrum and thermal properties from given force constants (10 atoms): 20 s on 1 vCPU (Intel Xeon).", "phonopy, phonon density of states from given force constants (10 atoms): 7 s on 1 vCPU (Intel Xeon).", "phonopy, phonon dispersion from given force constants (10 atoms): 1 s on 1 vCPU (Intel Xeon).", "Together these used 18 vCPU-hours."]}}